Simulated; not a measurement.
{"formula": "CsCa(NO2)3", "space_group": "R3", "property": "band gap under pressure", "method": {"name": "r²SCAN, from cells of slightly less and more volume with the shape and atoms relaxed, at 0 K", "program": "dft", "known_error": "In our tests of r²SCAN on nine mostly stiff crystals without moments, the gap's dE/d ln V was on average 1.0 eV from the measured one and its dE/dP 7 meV per GPa, though a soft crystal's error per GPa can be many times that."}, "notes": ["The remaining notes are on the crystal's structure and ground state.", "The gap in r²SCAN is typically 20 to 30% too narrow, by our tests."], "caution": "Some of these results are doubtful; see the notes after them.", "structure": {"cell": {"a": 7.803, "c": 9.616}, "sites": [["Cs", "3a", 0, 0, 0], ["Ca", "3a", 0, 0, 0.4661], ["N", "9b", 0.1744, 0.7939, 0.3122], ["O", "9b", 0.0088, 0.7756, 0.2835], ["O", "9b", 0.104, 0.3608, 0.4178]], "relaxed_in": "r²SCAN", "starting_structure": "a calculated one from the Materials Project"}, "values": {"gap_slope_with_pressure_meV_per_GPa": -43.1, "gap_slope_with_log_volume_eV": 1.26, "least_direct_gap_slope_with_log_volume_eV": 0.95, "hydrostatic_bulk_modulus_GPa": 29.1}, "ground_state": {"method": "r²SCAN", "program": "dft", "energy_above_hull_meV_per_atom": 108, "band_gap_eV": 3.11, "magnetic_order": "none"}, "notes_on_the_results": {"notes": ["With 2% less and more volume (steps of 0.02 in ln V), and the shape and atoms relaxed, the pressure changes by +0.61 and −0.55 GPa, which is a bulk modulus of 29.1 GPa. Each 1% of volume changes a by 0.36% and c by 0.28%.", "The r²SCAN gap changes by −26 meV when squeezed and by +24 meV when stretched, so dE/d ln V is 1.26 eV and dE/dP is −43.1 meV per GPa.", "The least direct gap changes by −19 meV when squeezed and by +18 meV when stretched, so its dE/d ln V is 0.95 eV and its dE/dP is −32.4 meV per GPa.", "A slope of under 1 eV in the volume is within the method's error, so even its sign is unsure."]}, "run_times": {"this_property": ["r²SCAN relaxation in a fixed cell, 5 runs (11 atoms, 250 k-points): from 10 s (2 steps) to 16 s (7 steps) on 16 vCPUs (AMD EPYC), summing to 64 s.", "r²SCAN single point with band energies, 3 runs (11 atoms, 54 k-points, bands at 36 k-points): 13 s each on 4 vCPUs (AMD EPYC), summing to 39 s.", "Together these used 20 vCPU-minutes."]}}